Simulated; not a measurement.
{"material": "amorphous SiO₂/largely crystalline HfO₂ with an oxide layer of Ga", "family": "dipole layers between amorphous silica and largely crystalline hafnia", "design": {"dopant": "Ga", "codopant": null, "share": 50}, "added_cations_1e14_per_cm2": {"Ga": 7.26}, "method": "Learned potentials made this structure. NEP89 quenched the two films, and PET-MAD relaxed them, and then, with every mass set to 25 u, melted the middle of the stack at 5000 K, held it at 3200 K for 4.5 ps, cooled it to 1400 K in 9 ps and then to 100 K, and relaxed it. r²SCAN at 500 eV (PAW, Γ point, dipole correction) then relaxed it for up to 12 steps, towards 0.12 eV/Å. Atoms tagged 0 stayed where the potentials put them, and those tagged 2 moved as one body. The undoped stacks' and crystalline oxides' values were calculated beforehand in the DFT code, with the same PAW files. A threshold shift is the vacuum step of a blank, which is the same stack with a layer of HfO₂, less this stack's.", "check_against_measurements": "This method missed its check: for six elements, differences between mean shifts were 0.32 V off, where 0.25 was allowed and predicting no change gives 0.44. That supports a large change's direction, and not its size. The other quantities are unchecked. No measured shift was compared for Ga.", "limits": "There is no silicon channel, gate metal or fixed charge, and the layer was put at the interface by hand. The potentials have no explicit long-range electrostatics. PET-MAD's energies favour large dipoles more than r²SCAN's do, so it probably exaggerates differences between layers. The slab's free faces can set its gap. The melt's height is fixed by an assumed volume for each oxide, which the added thickness mostly repeats.", "note": "This is one small glass. Its step scatters from glass to glass by 0.6 to 1.2 V, depending on the layer, so only the mean of many is a prediction. A state's shares are as the DFT code divides it among the atoms, and another division would give other shares.", "zero_of_the_shifts": "The blank only adds HfO₂ to HfO₂, which should shift nothing, yet its vacuum step lies 0.26 ± 0.05 V from that of the stack with no layer, for an unknown cause. So the zero of these shifts is unsure by about that much, and those from the blank were mostly more negative than the measured ones.", "threshold_shift_of_all_cells_V": {"mean": 0.137, "standard_error": 0.067, "cells": 128, "mean_from_the_stack_with_no_layer": 0.402}, "r2SCAN": {"vacuum_step_hafnia_less_silica_eV": -2.172, "slab_gap_eV": 3.913, "highest_filled_state_shares": {"O": 0.95, "Si": 0.03, "Hf": 0.0, "Ga": 0.02}, "lowest_empty_state_shares": {"O": 0.5, "Si": 0.01, "Hf": 0.39, "Ga": 0.1}, "threshold_shift_V": 0.476, "largest_force_left_eV_per_angstrom": 0.093, "dopants": {"Ga": {"effective_coordination_number": 4.01, "oxygen_bond_angstrom": 1.861, "share_of_its_oxygens_on_Si": 0.36, "share_of_its_oxygens_on_Hf": 0.75}}, "Si_O_Si_bridges": 41, "oxygens_on_one_Si": 16, "O_O_bonds": 0}, "structure_from_the_learned_potentials": {"cell_angstrom": [10.5, 10.5, 29.0], "elements": "O O O O O Si Si O O O O O O O Si O O Si O O O Si Si Si Si O O Si O O O Si O Si O O O O O O O Si O O O Si O Si O O Si Si O O Si O Si O O Si Si O O O Si O Si O O Si O Si O O O O Hf Hf O Hf Hf O O O O O O O O Hf O O Hf Hf O Hf O Hf Hf O O O Hf O Hf Hf O Hf O Hf O O O O Hf O Hf Hf O Hf O Hf O Hf O O O O O O O O O O O O O O O Hf Hf Hf O O O Ga Ga O Ga Ga O Ga O O O Ga O O O Ga Ga O O O", "tags": "00010000110000011110000101110100111110010010011010111110110100111001111021121221221111122221212221111121122211212212122211121112221211222121211211111111111111111111", "positions_angstrom": [[8.595, 2.858, 5.432], [7.49, 2.323, 7.742], [4.572, 2.184, 8.026], [9.378, 5.903, 15.821], [8.938, 7.068, 8.683], [7.246, 3.088, 6.333], [4.482, 1.883, 6.437], [7.182, 4.684, 6.615], [7.547, 4.45, 12.072], [4.788, 0.084, 9.609], [0.291, 10.341, 8.096], [3.583, 8.041, 5.98], [9.866, 8.601, 6.39], [5.073, 6.066, 6.544], [10.054, 2.414, 6.034], [10.215, 4.304, 11.658], [0.566, 4.628, 14.389], [4.991, 1.698, 9.565], [4.055, 2.539, 10.549], [5.875, 2.416, 5.753], [7.478, 7.368, 6.582], [3.532, 6.531, 6.584], [8.811, 2.454, 8.664], [2.539, 9.378, 11.965], [6.568, 6.095, 7.118], [8.661, 3.639, 9.721], [2.514, 0.102, 10.822], [3.567, 3.826, 11.402], [2.935, 6.519, 8.104], [3.27, 4.954, 10.256], [10.207, 0.818, 5.696], [3.209, 9.513, 6.567], [1.586, 5.829, 16.542], [10.256, 8.523, 11.766], [2.272, 3.372, 12.218], [4.624, 4.473, 12.44], [9.03, 1.128, 9.549], [2.65, 5.409, 5.77], [6.499, 6.269, 8.74], [6.464, 1.857, 10.282], [4.184, 0.282, 6.192], [2.167, 3.931, 6.311], [0.832, 5.62, 9.579], [8.343, 9.506, 8.209], [10.048, 2.59, 7.644], [7.723, 6.782, 9.737], [6.265, 1.982, 12.983], [9.527, 10.202, 9.106], [8.743, 6.003, 10.702], [0.786, 3.398, 5.608], [0.407, 5.939, 15.287], [0.792, 2.808, 18.474], [9.932, 9.258, 10.348], [3.32, 8.432, 10.795], [10.348, 5.719, 10.85], [2.064, 4.099, 7.946], [3.431, 9.711, 9.731], [1.331, 2.562, 16.92], [1.741, 9.798, 5.972], [8.742, 3.647, 11.372], [8.673, 8.107, 7.414], [3.147, 9.31, 8.17], [0.352, 7.022, 11.657], [6.375, 8.187, 13.322], [7.331, 8.704, 12.109], [3.262, 2.797, 5.906], [2.335, 5.307, 9.016], [7.064, 7.92, 10.698], [7.114, 10.284, 11.84], [7.122, 1.385, 11.716], [8.873, 8.513, 12.598], [0.245, 10.005, 6.506], [3.876, 2.736, 23.502], [4.885, 2.721, 19.795], [9.806, 0.003, 17.09], [1.435, 2.735, 23.562], [9.111, 1.065, 19.271], [2.584, 4.485, 23.136], [9.084, 7.984, 21.548], [10.126, 1.604, 15.939], [10.496, 6.234, 22.038], [9.125, 9.74, 23.498], [5.073, 6.234, 19.875], [2.583, 6.288, 19.233], [0.821, 7.368, 14.649], [4.495, 5.099, 17.58], [4.539, 1.208, 14.869], [9.124, 2.739, 23.5], [6.683, 2.737, 23.555], [2.583, 0.984, 23.135], [6.364, 0.987, 21.737], [2.326, 3.105, 19.253], [7.83, 4.486, 23.129], [3.742, 4.546, 19.398], [1.434, 9.733, 23.561], [10.497, 2.736, 22.032], [9.087, 0.993, 21.544], [6.441, 1.764, 15.203], [3.12, 0.926, 19.485], [5.02, 8.064, 17.838], [0.123, 7.769, 18.014], [7.527, 8.146, 18.241], [2.583, 7.983, 23.138], [2.374, 9.409, 19.245], [5.603, 8.082, 15.106], [5.245, 6.237, 22.028], [6.36, 4.487, 21.738], [7.831, 7.986, 23.13], [6.191, 9.766, 16.022], [0.918, 9.61, 17.796], [3.836, 0.987, 21.55], [10.272, 6.201, 19.951], [6.684, 6.237, 23.553], [3.877, 9.739, 23.507], [9.085, 7.797, 19.464], [3.835, 7.991, 21.551], [3.839, 8.062, 19.466], [7.833, 0.987, 23.127], [1.112, 0.986, 21.746], [10.499, 9.734, 22.031], [3.759, 7.132, 15.302], [8.877, 4.404, 19.334], [6.15, 2.322, 17.007], [5.246, 2.736, 22.029], [0.216, 4.433, 18.319], [7.776, 6.138, 19.686], [7.766, 2.734, 19.7], [1.11, 4.487, 21.75], [1.436, 6.234, 23.568], [3.879, 6.237, 23.504], [9.897, 9.688, 19.792], [6.684, 9.737, 23.556], [3.268, 9.153, 13.415], [4.842, 9.819, 19.882], [9.081, 4.492, 21.545], [3.832, 4.491, 21.548], [9.125, 6.236, 23.509], [7.597, 4.775, 17.652], [1.112, 7.981, 21.749], [2.985, 1.63, 15.887], [5.245, 9.738, 22.032], [6.372, 6.362, 18.18], [7.193, 0.413, 18.759], [6.361, 7.988, 21.739], [3.213, 3.71, 15.25], [0.977, 6.111, 18.352], [7.743, 5.106, 15.804], [1.286, 1.715, 14.611], [6.181, 3.882, 13.03], [6.332, 9.541, 17.859], [8.437, 1.563, 15.039], [3.386, 5.378, 16.07], [1.092, 1.014, 18.836], [2.042, 9.741, 16.138], [9.546, 2.415, 17.757], [2.298, 8.395, 14.806], [8.59, 2.09, 11.867], [0.979, 9.31, 12.458], [6.56, 6.61, 16.008], [1.801, 3.429, 13.915], [6.311, 2.124, 18.75], [6.722, 3.903, 14.83], [3.724, 1.056, 17.689], [10.312, 2.738, 19.969]]}, "structure_after_r2SCAN": {"cell_angstrom": [10.5, 10.5, 29.0], "elements": "O O O O O Si Si O O O O O O O Si O O Si O O O Si Si Si Si O O Si O O O Si O Si O O O O O O O Si O O O Si O Si O O Si Si O O Si O Si O O Si Si O O O Si O Si O O Si O Si O O O O Hf Hf O Hf Hf O O O O O O O O Hf O O Hf Hf O Hf O Hf Hf O O O Hf O Hf Hf O Hf O Hf O O O O Hf O Hf Hf O Hf O Hf O Hf O O O O O O O O O O O O O O O Hf Hf Hf O O O Ga Ga O Ga Ga O Ga O O O Ga O O O Ga Ga O O O", "tags": "00010000110000011110000101110100111110010010011010111110110100111001111021121221221111122221212221111121122211212212122211121112221211222121211211111111111111111111", "positions_angstrom": [[8.595, 2.858, 5.432], [7.49, 2.323, 7.742], [4.572, 2.184, 8.026], [8.866, 6.023, 15.581], [8.938, 7.068, 8.683], [7.246, 3.088, 6.333], [4.482, 1.883, 6.437], [7.182, 4.684, 6.615], [7.347, 4.496, 11.931], [4.772, 0.096, 9.633], [0.291, 10.341, 8.096], [3.583, 8.041, 5.98], [9.866, 8.601, 6.39], [5.073, 6.066, 6.544], [10.054, 2.414, 6.034], [10.104, 4.312, 11.649], [0.062, 4.693, 14.186], [4.954, 1.714, 9.555], [3.999, 2.515, 10.558], [5.875, 2.416, 5.753], [7.478, 7.368, 6.582], [3.532, 6.531, 6.584], [8.811, 2.454, 8.664], [2.581, 9.34, 11.938], [6.568, 6.095, 7.118], [8.628, 3.67, 9.676], [2.471, 0.048, 10.804], [3.433, 3.807, 11.358], [2.935, 6.519, 8.104], [3.304, 4.961, 10.216], [10.207, 0.818, 5.696], [3.209, 9.513, 6.567], [1.059, 5.906, 16.318], [10.235, 8.515, 11.776], [2.039, 3.401, 12.014], [4.385, 4.466, 12.471], [9.035, 1.133, 9.563], [2.65, 5.409, 5.77], [6.499, 6.269, 8.74], [6.443, 1.894, 10.202], [4.184, 0.282, 6.192], [2.167, 3.931, 6.311], [0.83, 5.593, 9.593], [8.343, 9.506, 8.209], [10.048, 2.59, 7.644], [7.708, 6.799, 9.721], [6.012, 1.979, 12.806], [9.527, 10.202, 9.106], [8.705, 6.007, 10.698], [0.786, 3.398, 5.608], [-0.104, 6.016, 15.064], [0.173, 2.893, 18.163], [9.973, 9.288, 10.37], [3.391, 8.416, 10.793], [10.309, 5.713, 10.826], [2.064, 4.099, 7.946], [3.438, 9.699, 9.717], [0.76, 2.638, 16.63], [1.741, 9.798, 5.972], [8.609, 3.717, 11.318], [8.673, 8.107, 7.414], [3.147, 9.31, 8.17], [0.325, 7.019, 11.62], [6.233, 8.27, 13.176], [7.298, 8.756, 12.051], [3.262, 2.797, 5.906], [2.335, 5.307, 9.016], [7.066, 7.966, 10.644], [7.121, 10.331, 11.771], [7.035, 1.425, 11.657], [8.832, 8.543, 12.577], [0.245, 10.005, 6.506], [3.242, 2.836, 23.21], [4.276, 2.816, 19.52], [9.282, 0.056, 16.764], [0.8, 2.835, 23.271], [8.524, 1.157, 18.979], [1.95, 4.585, 22.845], [8.45, 8.084, 21.256], [9.588, 1.654, 15.625], [9.861, 6.334, 21.746], [8.491, 9.84, 23.207], [4.47, 6.342, 19.591], [1.98, 6.385, 18.97], [0.337, 7.431, 14.416], [3.942, 5.176, 17.329], [3.983, 1.33, 14.516], [8.49, 2.839, 23.209], [6.049, 2.837, 23.264], [1.949, 1.085, 22.844], [5.73, 1.087, 21.446], [1.715, 3.207, 18.95], [7.196, 4.586, 22.838], [3.132, 4.65, 19.113], [0.8, 9.833, 23.27], [9.863, 2.836, 21.741], [8.452, 1.093, 21.253], [5.899, 1.703, 14.996], [2.498, 1.051, 19.186], [4.426, 8.18, 17.552], [-0.454, 7.865, 17.739], [6.941, 8.26, 17.935], [1.949, 8.084, 22.847], [1.786, 9.515, 18.968], [5.047, 8.226, 14.719], [4.611, 6.337, 21.736], [5.725, 4.587, 21.447], [7.196, 8.086, 22.839], [5.613, 9.901, 15.71], [0.37, 9.682, 17.485], [3.202, 1.087, 21.259], [9.664, 6.299, 19.663], [6.049, 6.337, 23.262], [3.242, 9.839, 23.216], [8.483, 7.91, 19.162], [3.201, 8.091, 21.26], [3.243, 8.165, 19.178], [7.199, 1.087, 22.836], [0.478, 1.086, 21.455], [9.865, 9.834, 21.74], [3.248, 7.125, 15.049], [8.268, 4.518, 19.051], [5.495, 2.385, 16.739], [4.612, 2.836, 21.738], [-0.403, 4.524, 18.024], [7.169, 6.262, 19.404], [7.169, 2.834, 19.406], [0.476, 4.587, 21.459], [0.802, 6.334, 23.277], [3.245, 6.337, 23.213], [9.287, 9.785, 19.518], [6.05, 9.838, 23.264], [3.292, 9.089, 13.415], [4.261, 9.9, 19.611], [8.447, 4.593, 21.254], [3.198, 4.591, 21.257], [8.491, 6.336, 23.218], [7.026, 4.89, 17.388], [0.478, 8.081, 21.458], [2.465, 1.788, 15.588], [4.611, 9.838, 21.741], [5.777, 6.472, 17.88], [6.611, 0.508, 18.451], [5.727, 8.088, 21.448], [2.661, 3.797, 15.001], [0.375, 6.196, 18.085], [7.225, 5.246, 15.56], [0.772, 1.793, 14.305], [5.992, 3.882, 12.881], [5.732, 9.636, 17.559], [7.885, 1.471, 14.794], [2.859, 5.445, 15.805], [0.476, 1.104, 18.556], [1.516, 9.763, 15.854], [8.979, 2.469, 17.447], [1.845, 8.417, 14.576], [8.464, 2.18, 11.874], [1.031, 9.216, 12.51], [5.977, 6.719, 15.711], [1.269, 3.512, 13.601], [5.71, 2.222, 18.475], [6.377, 3.896, 14.675], [3.124, 1.118, 17.403], [9.7, 2.84, 19.678]]}, "run_times": ["melt and quench of 2 cells with the learned potential PET-MAD, 64 runs (164 atoms): 2,658 to 6,344 s each on 4 vCPUs (AMD EPYC, Intel Xeon).", "r²SCAN relaxation, 128 runs (164 atoms): 89 to 1,094 s each on 16 vCPUs (AMD EPYC, Intel Xeon).", "HSE06 single point, 4 runs (164 atoms): 358 to 728 s each on 16 vCPUs (AMD EPYC, Intel Xeon)."]}